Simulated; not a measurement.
{"formula": "V3Te4Se2", "space_group": "P3m1", "property": "relaxed structure and formation energy", "method": {"name": "r²SCAN+rVV10", "program": "dft", "known_error": "On layered crystals in our tests, it missed measured formation enthalpies by 0.08 eV per atom and volumes by 1.9% on average. Its competing phases and elements may have used any of our builds. Put on one zero, their energies agreed within 0.13 meV per atom in nine of ten, but about one magnetic run in fifty ended in another state."}, "notes": ["A learned potential took the relaxation's first steps, and DFT finished it. No distortion of lower symmetry was looked for, except any that an order of spins or orbitals brings, so the crystal may be unstable against one.", "The values with spin–orbit coupling rest on a further run, with no atom moved and the spins started along c. All the others leave it out.", "The hull is built from a list of measured and predicted phases of these elements, in the same method. Most of those were relaxed by a learned potential and then loosely by DFT, which in a few left the potential's cell as it was.", "In our tests the cohesive energies of 22 transition metals missed by 0.4 eV per atom on average, and a compound carries its elements' errors in proportion.", "The states at the Fermi level are averaged over about 0.1 eV.", "A label such as V1 counts that element's sites, in the structure's order.", "The formation energy is relative to bcc V, trigonal Te and trigonal Se.", "Our list of phases has no other structure of this formula, so none was compared.", "Without a U, r²SCAN+rVV10 can turn an insulating sulfide or selenide with moments into a metal, as r²SCAN did GaV₄S₈ in our tests, though most such metals had no gap in HSE06 either.", "r²SCAN+rVV10 can give a metal moments that are too large, or that the real one lacks, and can choose the wrong order."], "caution": "Some of these results are doubtful; see the notes after them.", "values": {"formation_energy_eV_per_atom": -0.52, "energy_above_hull_meV_per_atom": 163, "cohesive_energy_eV_per_atom": 3.88, "band_gap_eV": 0.0, "states_at_fermi_level_per_eV_per_atom": 0.17, "unenhanced_sommerfeld_coefficient_mJ_per_K2_per_mol_of_atoms": 0.41, "density_g_per_cm3": 6.1, "volume_Å3_per_atom": 24.82, "magnetic_order": "antiferromagnetic", "kind_of_order_is_decided_in_this_method": false, "net_moment_μB_per_formula_unit": 0.0, "formation_energy_with_spin_orbit_eV_per_atom": -0.517, "band_gap_with_spin_orbit_eV": 0.0, "states_at_fermi_level_with_spin_orbit_per_eV_per_atom": 0.16, "dimensions_of_bonding": 2, "is_polar": true, "nearest_neighbours_Å": {"V–Se": 2.55, "V–Te": 2.69}, "neighbours": {"V1 and V3": "6 Te at 2.69 Å [VTe₆ trigonal prism]", "V2": "6 Se at 2.55 Å [VSe₆ trigonal prism]", "Te1, Te2, Te3 and Te4": "3 V at 2.69 Å", "Se1 and Se2": "3 V at 2.55 Å"}, "shortest_distances_of_other_pairs_Å": {"V–V": 3.51}, "lowest_mixture_of_other_formulas": [{"formula": "VTe2", "space_group": "Pa-3", "share_of_atoms": 0.5, "formation_energy_eV_per_atom": -0.547, "structure_is_by_analogy": true}, {"formula": "V3Se4", "space_group": "C2/m", "share_of_atoms": 0.389, "formation_energy_eV_per_atom": -1.055, "structure_is_from": "the Materials Project"}, {"formula": "Te", "share_of_atoms": 0.111}], "energy_above_that_mixture_meV_per_atom": 163}, "structure": {"cell": {"a": 3.514, "c": 20.882}, "sites": [["V", "1a", 0, 0, 0], ["V", "1a", 0, 0, 0.3458], ["V", "1b", "1/3", "2/3", 0.6627], ["Te", "1a", 0, 0, 0.5783], ["Te", "1a", 0, 0, 0.747], ["Te", "1b", "1/3", "2/3", 0.0844], ["Te", "1b", "1/3", "2/3", 0.9157], ["Se", "1b", "1/3", "2/3", 0.2722], ["Se", "1b", "1/3", "2/3", 0.4195]], "relaxed_in": "r²SCAN+rVV10", "before_relaxation": {"source": "a calculated one from the Alexandria database", "space_group": "P3m1", "cell": {"a": 3.513, "c": 22.478}, "sites": [["V", "1a", 0, 0, 0], ["V", "1a", 0, 0, 0.3474], ["V", "1b", "1/3", "2/3", 0.665], ["Te", "1a", 0, 0, 0.5857], ["Te", "1a", 0, 0, 0.7443], ["Te", "1b", "1/3", "2/3", 0.0793], ["Te", "1b", "1/3", "2/3", 0.9207], ["Se", "1b", "1/3", "2/3", 0.2781], ["Se", "1b", "1/3", "2/3", 0.4169]]}}, "notes_on_the_results": {"notes": ["Through their 6 Te, V1 and V3 each share edges with 6 V. Through its 6 Se, V2 shares edges with 6 V.", "The strongest bonds, judged by their lengths, form layers, and the shortest contact between those is Te–Se at 3.89 Å.", "The magnetic order is undecided, since the lowest states are too close to rank with confidence.", "It has no gap, as the valence and conduction bands overlap, by at least 0.22 eV.", "With spin–orbit coupling it has no gap, as the valence and conduction bands overlap by at least 0.30 eV. Without it there is none, as they overlap by at least 0.22 eV. The two overlaps come from different k-points, so a change in them needn't all be the coupling's."]}, "run_times": {"relaxation_and_ground_state": ["The learned potential PET-OMat, first guess at the structure, which DFT may not use (9 atoms): 7 s on 4 vCPUs (AMD EPYC).", "r²SCAN+rVV10 single point, 10 runs (9 atoms): from 19 s (200 k-points, light settings) to 34 s (200 k-points, spin-polarised, light settings) on 4 vCPUs (Intel Xeon), summing to 4.8 min.", "r²SCAN+rVV10 single point, 15 runs (spin-polarised, light settings): from 9 s (18 atoms, 100 k-points) to 2.6 min (36 atoms, 72 k-points) on 16 vCPUs, summing to 11 min.", "r²SCAN+rVV10 relaxation, 7 runs (spin-polarised): from 15 s (9 atoms, 225 k-points, 2 steps) to 74 s (9 atoms, 225 k-points, 8 steps) on 16 vCPUs (Intel Xeon), summing to 4.5 min.", "r²SCAN+rVV10 single point with band energies, 3 runs (18 atoms, 225 k-points, spin-polarised): from 57 s (bands at 12 k-points) to 1.7 min (bands at 30 k-points) on 16 vCPUs (Intel Xeon), summing to 4.3 min.", "r²SCAN+rVV10 single point with density of states (18 atoms, 64 k-points, 512-point k-mesh for the density of states, spin-polarised): 36 s on 16 vCPUs (Intel Xeon).", "r²SCAN+rVV10+SOC single point with density of states (18 atoms, 64 k-points, 512-point k-mesh for the density of states): 2.5 min on 16 vCPUs (Intel Xeon).", "r²SCAN+rVV10+SOC single point with band energies (18 atoms, 64 k-points, bands at 11 k-points): 1.7 min on 16 vCPUs (Intel Xeon).", "Together these used 6.8 vCPU-hours."]}}